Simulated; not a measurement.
{"title": "A matched pair for the selective deposition of Ru: Ru(EtCp)₂, with thiophene as the inhibitor, on Ru(0001) and on Si₃N₄", "precursor": "Ru(EtCp)₂ [bis(ethylcyclopentadienyl)ruthenium]", "inhibitor": "thiophene", "series": ["Selective deposition: Ru(EtCp)₂ [bis(ethylcyclopentadienyl)ruthenium], after each inhibitor, on two surfaces. The first is bare Ru(0001), and the second is amorphous Si₃N₄ with 4.3 NH₂ and 4.3 NH per nm²"], "method": "Plane-wave PAW DFT, on periodic slabs. Learned potentials quenched any glass and proposed the poses and paths, and r²SCAN+rVV10 refined the lowest, so it gives the structures, bond lengths and charges. The other functionals' energies are single points on those structures, with hybrids only where the slab has a gap. A lower pose or path may exist, and only a few sorts of first reaction were searched. On a layer those were up to three sorts at what is left of the surface, and one attack on the inhibitor.", "known_errors": "Such calculations failed our test of whether they predict a measured selectivity. A kinetic rule, which we fixed beforehand, turned their energies into a call of growth on one surface, on the other, or with no selectivity. It was right for 22 of 50 published cases (44%), where always saying “no selectivity” is right for 25. Of the 25 selective cases it got 6 and had 3 backwards, and it called 9 of the other 25 selective. Where all the functionals agreed it was right for 19 of 38. On 24 further cases it got 11, as does that same guess. This tests the slabs, the energies and that rule together, and says nothing of any one energy's accuracy. The simpler comparisons of rates that are given here weren't tested themselves, and neither they nor the methods' agreement should be read as a forecast of whether or where a film grows. Each surface is one small, ideal patch, which is taken to stay as it is. A rate is that of the most reactive site that was found, however scarce, so a face with few such sites can seem as reactive as one with many. Steps, grain boundaries, dirt, later reactions, the precursor's decomposition in the gas and the growth of nuclei are left out, so a ratio of first steps' rates isn't a film's selectivity. This method's transition states missed our check against measurements: r²SCAN+rVV10 put 18 of 19, mostly of small molecules on silicon and metals, lower against the gas than experiments do, and was off by 0.38 eV on average (76% of their mean size, or 3.7 decades in a rate at 250 °C), and rev-vdW-DF2 by 0.30 eV (59%). A second check judged r²SCAN+rVV10's mean errors by pass marks that we fixed beforehand. Its measurements are mostly of small molecules, and its desorptions mostly of weakly bound ones, near 200 K. The 55 free-energy barriers to desorption from metals were 22% off, mostly too high, which passes, but is no better than guessing one value for all (rev-vdW-DF2 was 30% off, mostly too low, and misses). Without Au and Ag r²SCAN+rVV10's error is 32%, which would miss. The 31 on bare oxides and graphite were 18% off, which passes (rev-vdW-DF2 was 29% off, and misses). The 20 prefactors of desorption were 1.5 decades off, mostly too high, which only just passes, but is no better than guessing one value for all. The 16 free-energy barriers to a first reaction on metals were 26% off, mostly too low, which misses (rev-vdW-DF2 was 26% off, mostly too low, and misses). The 14 free-energy barriers to a layer's decomposition on metals were 51% off, mostly too high, which misses, and is no better than guessing one value for all (rev-vdW-DF2 was 50% off, and misses). The worst was four times too high, in a perfect layer that left its fragments no free site, and 3 more layers gave no value. The 10 chances that a precursor reacts at a collision were 4.2 decades off, too high in 8, which misses, and is no better than guessing one value for all (rev-vdW-DF2 was 4.0 decades off, too high in 8, and misses). About half of those references are our estimates from the dose that saturates a face, whereas the calculation is for its best site. The 12 chances that H₂ or CH₄ reacts at a collision with a metal were 1.6 decades off, too high in 12, which passes (rev-vdW-DF2 was 1.0 decades off, too high in 10, and passes). The 43 full layers' densities were 27% off, which misses. On metals the outcome was right for 42 of 43 molecules that react on heating, and 18 of 27 that leave whole, which misses. Another 5 of its slowest cases hadn't ended. No rate was checked for a precursor of Mo, Ru or Hf, on a native oxide, or for any precursor on a layer. The Si₃N₄ slab isn't in its lowest form. The values here count from the slab as it was prepared, unless they say otherwise.", "definitions": "Energies are electronic ones, in eV, with no zero-point term. A binding energy, a top and a reaction energy count from the surface and the molecule apart, and are negative where they lie lower. A reaction's top is its highest saddle, or what stands in for one, and its products may lie higher still. Its barrier is that top above the whole molecule's bound state, as it's given. No barrier was searched between that state and the gas or a path's start, so the desorption barrier is taken as the binding's size. A reaction's values are those of the site where its path was followed, and its product may lie lower at another. A table of the fastest reaction's rates takes each method's own fastest at each temperature. But on a layer each reaction's way in from the gas was followed too, and gives the top where it's the harder step. A star marks what is bound to the surface, and ·H a molecule or ligand that has taken up a hydrogen.", "rates": {"about": "Rates are by transition-state theory, from each named method's energies on r²SCAN+rVV10's structures, with a value for each temperature. The spread is the range of the methods' logarithms. rev-vdW-DF2 and optB88-vdW are close kin, so their agreement shows little. Gases are ideal, with their translation, rigid rotation, symmetry number and spin. Calculated vibrations are r²SCAN+rVV10's harmonic ones, of the whole molecule and of the surface's light atoms that it engages. A small imaginary one counts as real, and any under 50 cm⁻¹ is raised to that. Estimated vibrations come from a rule of ours, which turns a gas's rigid motions into soft vibrations and is fitted to calculated ones, so their prefactors are only typical ones. On 919 calculated states, most of them outside that fit, it misses the free energy's thermal part by 12% on average (about 13-fold in a rate at 280 °C), and by far more with bulky ligands, so it's shifted to match a like calculated state where there is one. For a bulky precursor that is bonded or reacting on an insulator's layer, that shift instead comes from fits of ours to how tightly its structure is held, made on about 4,000 calculated states. With each face left out in turn, they miss those states' thermal part by 5% on average (about threefold in a rate at 250 °C). They're less sure in the most crowded states, and at a top that is no saddle. On a conductor's layer the same fits are used, and are less sure, since they were made on insulators. They're corrected there by half of their mean miss on the clean face, for that precursor or else for others. Every site is taken to cover 0.2 nm², to match the calculated one, to ignore its neighbours and to trap each molecule that strikes it while it's empty. Desorption follows from that by detailed balance. “At once” marks a constant over kT/h, about 10¹³ s⁻¹, where this theory fails and no spread is given. A reaction's rate is how fast an unreacted site is converted for good, if that were its only reaction. A product can fall back until its by-product leaves, or until a further step uses it up, which is assumed to take a second. Only the time that a site spends unreacted is counted, so a rate can exceed that step's. An H atom that splits off an arriving molecule on a metal is assumed not to return. The rate includes the wait for a molecule, so it can't exceed the collisions, and methods that all reach that limit may still differ on the barrier. Tunnelling, other conformers and a weakly bound molecule's free gliding are left out, so the spread isn't the whole error. These are single steps on an ideal face, and not rates of growth.", "celsius": [150, 250, 350], "pressures_Pa": {"precursor": 10, "inhibitor": 100}}, "surfaces": {"Ru(0001)": {"is": "bare Ru(0001)", "work_function_eV": {"r²SCAN+rVV10": 5.15}}, "Si₃N₄": {"is": "amorphous Si₃N₄ with 4.3 NH₂ and 4.3 NH per nm²", "note": "This is one patch of 1.2 nm² of one glass, whose sites differ from each other and from other patches'. Its top has tetrahedra that share an edge, which may be unusually reactive.", "slab's_band_edges_from_the_vacuum_eV": {"r²SCAN+rVV10": {"highest_filled": -4.53, "lowest_empty": -0.76}, "HSE06-D3(BJ)": {"highest_filled": -5.15, "lowest_empty": -0.75}}}}, "precursor_on_the_clean_surfaces": {"Ru(0001)": {"cell": "1.01 nm², 64 atoms before the gas, 3×3 k-points and 510 eV", "doubts": ["Some of these results are doubtful; see the notes after them."], "whole_molecule": {"held_by": "3 bonds between its Ru and the face's Ru and 5 bonds between its C and the face's Ru", "shortest_distances_Å": {"its Ru to the face's Ru": 2.56, "its C to the face's Ru": 2.14}, "its_most_stretched_bond": "Ru–C, by 114%", "bader_charge_of_the_bound_molecule_e": -0.38, "binding_energy_eV": {"r²SCAN+rVV10": -3.15, "rev-vdW-DF2": -2.7, "optB88-vdW": -2.62, "spread": "0.53 eV (17%)"}, "vibrations": "calculated", "desorption": {"log10_prefactor_per_second_at_250_C": 18.1, "log10_rate_constant_per_second": {"r²SCAN+rVV10": [-20.3, -13.0, -8.0], "rev-vdW-DF2": [-15.0, -8.6, -4.3], "optB88-vdW": [-14.0, -7.9, -3.7], "spread": [6.3, 5.1, 4.3]}}}, "fastest_reaction_by_r²SCAN+rVV10_at_250_C": {"equation": "Ru(EtCp)₂ → C₁₄H₁₇Ru* + H*, by C–H scission", "doubts": ["Its top is the highest structure on the lowest way through all that DFT's search calculated, and may be no true saddle.", "Some of these results are doubtful; see the notes after them."], "sort": "scission of one of its C–H bonds", "lengths_at_its_top_Å": {"C–H, parting": 1.44}, "bader_charge_of_the_gas's_atoms_at_its_end_e": -0.59, "barrier_eV": {"r²SCAN+rVV10": 0.21, "rev-vdW-DF2": 0.18, "optB88-vdW": 0.22, "spread": "0.04 eV (19%)"}, "reaction_energy_eV": {"r²SCAN+rVV10": -3.94, "rev-vdW-DF2": -3.44, "optB88-vdW": -3.31, "spread": "0.63 eV (16%)"}, "vibrations": "calculated", "log10_prefactor_per_second_at_250_C": 13.0, "notes_on_the_results": {"doubts": ["An approximate top stands in for its transition state, so its rate is rough.", "On its path the molecule comes near its periodic image, so the values include that contact."]}}, "log10_rate_of_the_fastest_reaction_per_site_per_second": {"r²SCAN+rVV10": [4.2, 4.1, 4.1], "rev-vdW-DF2": [4.2, 4.1, 4.1], "optB88-vdW": [4.2, 4.1, 4.1], "spread": [0.0, 0.0, 0.0]}, "other_reactions": [{"equation": "Ru(EtCp)₂ → Ru(EtCp)* + EtCp*", "no_result": "DFT followed it, but its top, its product or its rate was unsound, so its values are left out. As calculated it wasn't clearly faster than those that are given, though it might be."}], "notes_on_the_results": {"doubts": ["The bound molecule comes within 2.3 Å of its periodic image, so its energy includes that contact.", "The bound molecule has a bond far longer than in the gas (Ru–C, by 114%), so it's only loosely called whole. Its binding, and the barriers that count from it, are those of a molecule that has already opened or partly come apart."]}}, "Si₃N₄": {"cell": "1.16 nm², 105 atoms before the gas, 1×1 k-points and 510 eV", "doubts": ["Some of these results are doubtful; see the notes after them."], "whole_molecule": {"held_by": "no bond or hydrogen bond, going by distances", "shortest_distances_Å": {"its H to the face's Si": 2.65}, "bader_charge_of_the_bound_molecule_e": -0.01, "binding_energy_eV": {"r²SCAN+rVV10": -0.91, "rev-vdW-DF2": -0.8, "optB88-vdW": -1.08, "HSE06-D3(BJ)": -1.05, "ωB97M-V": -1.04, "spread": "0.28 eV (31%)"}, "vibrations": "calculated", "desorption": {"log10_prefactor_per_second_at_250_C": 17.6, "log10_rate_constant_per_second": {"r²SCAN+rVV10": [8.0, 9.8, 11.0], "rev-vdW-DF2": [9.3, 10.9, 12.0], "optB88-vdW": [6.0, 8.2, 9.7], "HSE06-D3(BJ)": [6.3, 8.5, 9.9], "ωB97M-V": [6.5, 8.6, 10.0], "spread": [3.3, 2.7, 2.3]}}}, "fastest_reaction_by_r²SCAN+rVV10_at_250_C": {"equation": "N–H* + Ru(EtCp)₂ → N–Ru(EtCp)* + EtCpH", "doubts": ["Some of these results are doubtful; see the notes after them."], "sort": "exchange of its EtCp with the face's N–H", "lengths_at_its_top_Å": {"N–H, parting": 1.43, "H–C, forming": 1.29, "Ru–N, forming": 2.11}, "barrier_eV": {"r²SCAN+rVV10": 2.53, "rev-vdW-DF2": 2.42, "optB88-vdW": 2.37, "HSE06-D3(BJ)": 2.73, "ωB97M-V": 3.03, "spread": "0.66 eV (26%)"}, "reaction_energy_with_the_by_product_in_the_gas_eV": {"r²SCAN+rVV10": 1.74, "rev-vdW-DF2": 1.67, "optB88-vdW": 1.47, "HSE06-D3(BJ)": 1.69, "ωB97M-V": 1.82, "spread": "0.35 eV (20%)"}, "desorption_barrier_of_the_by_product_eV": {"r²SCAN+rVV10": 0.66, "rev-vdW-DF2": 0.56, "optB88-vdW": 0.74, "HSE06-D3(BJ)": 0.54, "ωB97M-V": 0.48, "spread": "0.26 eV (39%)"}, "vibrations": "calculated", "log10_prefactor_per_second_at_250_C": 12.3, "notes_on_the_results": {"doubts": ["A stretch of its way has no located saddle, and a higher one may lie there.", "A path with a saddle 0.18 eV lower was passed over, for its poorer product or its other stages."]}}, "log10_rate_of_the_fastest_reaction_per_site_per_second": {"r²SCAN+rVV10": [-20.0, -16.4, -14.0], "rev-vdW-DF2": [-20.1, -16.5, -14.1], "optB88-vdW": [-16.2, -13.4, -11.4], "HSE06-D3(BJ)": [-20.8, -17.1, -14.5], "ωB97M-V": [-24.4, -20.1, -17.0], "spread": [8.2, 6.7, 5.6]}, "notes_on_the_results": {"doubts": ["The bound molecule comes within 2.7 Å of its periodic image, so its energy includes that contact."]}}}, "inhibitor_on_the_clean_surfaces": {"Ru(0001)": {"cell": "1.01 nm², 64 atoms before the gas, 3×3 k-points and 510 eV", "whole_molecule": {"held_by": "1 bond between its S and the face's Ru and 4 bonds between its C and the face's Ru", "shortest_distances_Å": {"its S to the face's Ru": 2.34, "its C to the face's Ru": 2.13}, "its_most_stretched_bond": "C–S, by 6%", "bader_charge_of_the_bound_molecule_e": -0.36, "binding_energy_eV": {"r²SCAN+rVV10": -2.95, "rev-vdW-DF2": -2.62, "optB88-vdW": -2.44, "spread": "0.51 eV (17%)"}, "vibrations": "calculated", "desorption": {"log10_prefactor_per_second_at_250_C": 18.3, "log10_rate_constant_per_second": {"r²SCAN+rVV10": [-16.3, -9.6, -5.2], "rev-vdW-DF2": [-12.4, -6.5, -2.5], "optB88-vdW": [-10.2, -4.7, -1.0], "spread": [6.1, 4.9, 4.2]}}}, "fastest_reaction_by_r²SCAN+rVV10_at_250_C": {"equation": "thiophene → C₄H₄S*, with its ring open", "sort": "scission of its C–S bond", "lengths_at_its_top_Å": {"C–S, parting": 1.97}, "bader_charge_of_the_gas's_atoms_at_its_end_e": -0.8, "barrier_eV": {"r²SCAN+rVV10": 0.24, "rev-vdW-DF2": 0.21, "optB88-vdW": 0.25, "spread": "0.04 eV (17%)"}, "top_eV": {"r²SCAN+rVV10": -2.72, "rev-vdW-DF2": -2.42, "optB88-vdW": -2.19, "spread": "0.53 eV (19%)"}, "reaction_energy_eV": {"r²SCAN+rVV10": -4.03, "rev-vdW-DF2": -3.63, "optB88-vdW": -3.39, "spread": "0.64 eV (16%)"}, "vibrations": "calculated", "log10_prefactor_per_second_at_250_C": 13.5}, "log10_rate_of_the_fastest_reaction_per_site_per_second": {"r²SCAN+rVV10": [5.4, 5.4, 5.4], "rev-vdW-DF2": [5.4, 5.4, 5.4], "optB88-vdW": [5.4, 5.4, 5.4], "spread": [0.0, 0.0, 0.0]}, "other_reactions": [{"equation": "thiophene → C₄H₃S* + H*, by C–H scission", "r²SCAN+rVV10": {"top_eV": -2.13, "reaction_energy_eV": -2.74}}]}, "Si₃N₄": {"cell": "1.16 nm², 105 atoms before the gas, 1×1 k-points and 510 eV", "whole_molecule": {"held_by": "no bond or hydrogen bond, going by distances", "shortest_distances_Å": {"its H to the face's N": 2.52}, "bader_charge_of_the_bound_molecule_e": -0.01, "binding_energy_eV": {"r²SCAN+rVV10": -0.55, "rev-vdW-DF2": -0.49, "optB88-vdW": -0.62, "HSE06-D3(BJ)": -0.67, "ωB97M-V": -0.61, "spread": "0.18 eV (33%)"}, "vibrations": "calculated", "desorption": {"log10_prefactor_per_second_at_250_C": 15.7, "log10_rate_constant_per_second": {"r²SCAN+rVV10": [10.4, 11.4, 12.1], "rev-vdW-DF2": [11.2, 12.0, 12.6], "optB88-vdW": [9.6, 10.8, 11.5], "HSE06-D3(BJ)": [9.0, 10.3, 11.2], "ωB97M-V": [9.7, 10.8, 11.6], "spread": [2.2, 1.7, 1.4]}}}, "reactions": "None was found, of the sorts that are searched."}}, "inhibitor_layers": {"Ru(0001)": {"form": "a layer of C₄H₄S from thiophene, held by S–Ru and C–Ru bonds (thiophene → C₄H₄S*)", "molecules_in_the_cell": 4, "molecules_per_nm2": 2.5, "height_Å": 2.9, "bonds_to_the_face": {"C–Ru": {"for_each_molecule": 5.2, "mean_Å": 2.15}, "S–Ru": {"for_each_molecule": 2.2, "mean_Å": 2.39}}, "share_of_the_face_hidden_from_above": 0.8, "widest_opening_from_above_Å": 3.0, "widest_opening_with_one_missing_Å": 3.6, "energy_of_adding_the_first_eV": {"r²SCAN+rVV10": -4.26, "rev-vdW-DF2": -3.84, "optB88-vdW": -3.59, "spread": "0.67 eV (16%)"}, "notes_on_the_results": {"doubts": ["With one more molecule, other bonds changed as DFT relaxed it, so a denser layer of further products may form."]}}, "Si₃N₄": {"no_layer": "No layer was built, since by r²SCAN+rVV10 the whole molecule leaves within a second even at 100 °C, and no reaction that was found would leave a lasting product within an hour at 1 kPa and up to 400 °C."}}, "precursor_on_a_full_layer": {"Ru(0001)": {"cell": "1.57 nm², with 136 atoms in the slab and its layer, 2×2 k-points and a cutoff of 510 eV", "not_searched": ["No attack on the inhibitor was searched, since none of the usual sorts suits it and this precursor.", "The clean face's reaction Ru(EtCp)₂ → Ru(EtCp)* + EtCp* wasn't searched here."], "whole_molecule": {"held_by": "no bond or hydrogen bond, going by distances", "shortest_distances_Å": {"its H to the face's Ru": 2.56}, "height_of_its_Ru_above_the_undisturbed_layer's_highest_heavy_atom_Å": 2.9, "bader_charge_of_the_bound_molecule_e": -0.01, "binding_energy_eV": {"r²SCAN+rVV10": -1.03, "rev-vdW-DF2": -0.88, "optB88-vdW": -1.14, "spread": "0.26 eV (25%)"}, "vibrations": "estimated", "desorption": {"log10_prefactor_per_second_at_250_C": 18.2, "log10_rate_constant_per_second": {"r²SCAN+rVV10": [7.3, 9.4, 10.8], "rev-vdW-DF2": [9.1, 10.9, 12.1], "optB88-vdW": [6.0, 8.4, 9.9], "spread": [3.1, 2.5, 2.2]}}}, "fastest_reaction_by_r²SCAN+rVV10_at_250_C": {"equation": "Ru(EtCp)₂ → C₁₄H₁₇Ru* + H*, by C–H scission", "doubts": ["Some of these results are doubtful; see the notes after them."], "sort": "scission of one of its C–H bonds", "lengths_at_its_top_Å": {"C–H, parting": 1.63}, "barrier_eV": {"r²SCAN+rVV10": 1.03, "rev-vdW-DF2": 1.1, "optB88-vdW": 1.26, "spread": "0.23 eV (22%)"}, "top_eV": {"r²SCAN+rVV10": 0.0, "rev-vdW-DF2": 0.22, "optB88-vdW": 0.12, "spread": "0.22 eV"}, "reaction_energy_eV": {"r²SCAN+rVV10": -0.11, "rev-vdW-DF2": 0.13, "optB88-vdW": 0.01, "spread": "0.24 eV (218%)"}, "vibrations": "estimated", "log10_prefactor_per_second_at_250_C": 12.7, "notes_on_the_results": {"doubts": ["By r²SCAN+rVV10 at 250 °C its H could return within a second, so its rate holds only if that H is carried off."]}}, "log10_rate_of_the_fastest_reaction_per_site_per_second": {"r²SCAN+rVV10": [-0.2, -0.5, -0.7], "rev-vdW-DF2": [-2.9, -2.7, -2.5], "optB88-vdW": [-1.7, -1.7, -1.7], "spread": [2.7, 2.2, 1.8]}}}, "precursor_on_a_layer_with_one_molecule_missing": {"Ru(0001)": {"cell": "1.57 nm², with 127 atoms in the slab and its layer, 2×2 k-points and a cutoff of 510 eV", "not_searched": ["No further reaction was searched, since in the learned potential the precursor reacts freely with the face itself."], "whole_molecule": {"held_by": "no bond or hydrogen bond, going by distances", "shortest_distances_Å": {"its H to the face's Ru": 2.83}, "height_of_its_Ru_above_the_undisturbed_layer's_highest_heavy_atom_Å": 3.0, "bader_charge_of_the_bound_molecule_e": -0.06, "binding_energy_eV": {"r²SCAN+rVV10": -1.21, "rev-vdW-DF2": -1.02, "optB88-vdW": -1.29, "spread": "0.27 eV (22%)"}, "vibrations": "estimated", "desorption": {"log10_prefactor_per_second_at_250_C": 18.2, "log10_rate_constant_per_second": {"r²SCAN+rVV10": [5.1, 7.6, 9.3], "rev-vdW-DF2": [7.4, 9.5, 10.9], "optB88-vdW": [4.2, 6.9, 8.7], "spread": [3.2, 2.6, 2.2]}}}, "fastest_reaction_by_r²SCAN+rVV10_at_250_C": {"equation": "Ru(EtCp)₂ → C₁₄H₁₇Ru* + H*, by C–H scission", "doubts": ["Some of these results are doubtful; see the notes after them."], "sort": "scission of one of its C–H bonds", "lengths_at_its_top_Å": {"C–H, parting": 1.64}, "barrier_eV": {"r²SCAN+rVV10": 0.8, "rev-vdW-DF2": 0.88, "optB88-vdW": 1.03, "spread": "0.23 eV (29%)"}, "top_eV": {"r²SCAN+rVV10": -0.41, "rev-vdW-DF2": -0.14, "optB88-vdW": -0.26, "spread": "0.27 eV (66%)"}, "reaction_energy_eV": {"r²SCAN+rVV10": -0.85, "rev-vdW-DF2": -0.52, "optB88-vdW": -0.65, "spread": "0.33 eV (39%)"}, "vibrations": "estimated", "log10_prefactor_per_second_at_250_C": 12.9, "notes_on_the_results": {"doubts": ["By r²SCAN+rVV10 at 250 °C its H could return within a second, so its rate holds only if that H is carried off.", "Its saddle wasn't followed down to the reactants and the products."]}}, "log10_rate_of_the_fastest_reaction_per_site_per_second": {"r²SCAN+rVV10": [4.1, 3.6, 2.9], "rev-vdW-DF2": [1.7, 1.1, 0.7], "optB88-vdW": [2.9, 2.3, 1.7], "spread": [2.4, 2.5, 2.2]}}}, "comparison": {"about": "These are calculated steps on ideal slabs, and no forecast of whether or where a film grows, even where the methods agree. A rule that we built on such steps called 22 of 50 published cases of selective deposition rightly (44%), where always saying “no selectivity” gets 25. What follows comes from the same states as the rates above. The precursor's uptake is how often an empty site gains it for at least a second. Where the bound molecule stays that long, every collision is assumed to count, less any that a calculated saddle before that state turns back. Otherwise it's the collisions times the chance of its likeliest reaction that leaves its central atom there. It has a range where a product can fall back or carry that atom off, or where the whole molecule, if it ignored its neighbours, would fill most sites but leaves within a second, as the further step that uses that state up takes a second or no time. Where r²SCAN+rVV10 has a by-product leave within that second, its calculated exit is the further step, and gives no range. By our own criterion the inhibitor stays where a lone molecule takes the layer's form within 100 s at 100 Pa, and then can't return to the gas within a second. A form that loses an H to a metal, or an acidic one to a bare metallic nitride's N or a metal's adsorbed O (whose hop to the metal is assumed), stays instead unless it's over 0.2 eV uphill in free energy, with that H adsorbed or gone as H₂ at 0.1 Pa, and always where we lack the H's energy. The layer is then taken to be complete, unless heat removes one of its molecules, or takes one over the top of a scission on a metal (other than a β hydrogen's), within a second, which may only thin it, and the precursor then has no rate. Nor has it where a form that wouldn't last crosses such a top, or loses one of two fragments other than H, sooner than it returns to the gas. Otherwise, where no form stays the surface is taken to be clean, though a few molecules may still break there, and where only another form does, whose layer wasn't calculated, the precursor has no rate. A layer is full by our own cut-off on what a further molecule gains, and a missing molecule's site is as it was before the inhibitor came. Further bonds, cross-links and reactions of a molecule's leftover ligands are left out, and only a few sorts of loss were searched. A form that has given off a by-product is assumed not to return, though on a hydroxylated oxide it might, by taking a neighbouring OH's proton.", "the_inhibitor's_fate": {"Ru(0001)": {"note": "These leave out its decomposition, which has no calculated rate.", "r²SCAN+rVV10": ["stays unless it decomposes", "stays unless it decomposes", "stays unless it decomposes"], "rev-vdW-DF2": ["stays unless it decomposes", "stays unless it decomposes", "stays unless it decomposes"], "optB88-vdW": ["stays unless it decomposes", "stays unless it decomposes", "stays unless it decomposes, but may thin as its last molecule goes back"]}, "Si₃N₄": {"r²SCAN+rVV10": ["doesn't stay", "doesn't stay", "doesn't stay"], "rev-vdW-DF2": ["doesn't stay", "doesn't stay", "doesn't stay"], "optB88-vdW": ["doesn't stay", "doesn't stay", "doesn't stay"], "HSE06-D3(BJ)": ["doesn't stay", "doesn't stay", "doesn't stay"], "ωB97M-V": ["doesn't stay", "doesn't stay", "doesn't stay"]}}, "log10_of_the_precursor's_uptake_on_Ru(0001)_over_that_on_Si₃N₄": {"without the inhibitor": {"r²SCAN+rVV10": [24.2, 20.6, 18.1], "rev-vdW-DF2": [24.3, 20.7, 18.2], "optB88-vdW": [20.4, 17.5, 15.5], "spread": [3.9, 3.2, 2.7]}}, "at_250_C": {"the inhibitor": "By r²SCAN+rVV10, on Ru(0001) the inhibitor stays unless it decomposes, and on Si₃N₄ it doesn't stay. On Ru(0001) no rate is given for the layer's loss by heat or H₂. The film's own surface is like Ru(0001), so in this model further doses of the inhibitor would fare on the film as they do there.", "without the inhibitor": "By r²SCAN+rVV10, on Ru(0001) the precursor binds by 3.2 eV and stays, and is assumed to be taken up at every collision, which is an upper limit, as any barrier on its way in is left out. On Ru(0001) its bound state already has a bond far longer than in the gas, and so is partly reacted. On Si₃N₄ the precursor is taken up by reacting (N–H* + Ru(EtCp)₂ → N–Ru(EtCp)* + EtCpH), at under 10^-10 s⁻¹. On Si₃N₄ part of that reaction's way has no calculated top, so the rate may be too high. On Si₃N₄ that reaction may have an easier way than the one that is given, so the rate may be too low. Its calculated uptake is at least tenfold faster on Ru(0001) by all 3 methods."}}, "run_times": {"about": "Measured hours of all the calculations that this pair draws on, most of which other records share. A card is a GPU.", "programs": ["dft", "dft", "PET-MAD-S 1.6.0", "simple-dftd3 1.7"], "r²SCAN+rVV10": {"core_hours": 1071.3, "card_hours": 0.31}, "rev-vdW-DF2": {"core_hours": 92.95}, "optB88-vdW": {"core_hours": 115.3}, "HSE06-D3(BJ)": {"core_hours": 0.14, "card_hours": 0.04}, "ωB97M-V": {"core_hours": 0.45, "card_hours": 0.07}, "searches, and other runs": {"core_hours": 253.57, "card_hours": 0.13}}}